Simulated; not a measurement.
{"formula": "Sr2GeO4", "space_group": "P2_1/m", "property": "elastic stiffness", "method": {"name": "r²SCAN, from the stresses under strains of about 1% with the atoms relaxed, at 0 K", "program": "dft", "known_error": "In our tests of r²SCAN on semiconductors and insulators without moments, the bulk modulus was typically 6% from the measured one (167 crystals), and the shear modulus 4%, mostly too high (57)."}, "notes": ["The constants are the independent ones, in Voigt's notation, with x along a and y in the plane of a and b.", "The first three moduli are a polycrystal's, as Hill's means of Reuss's and Voigt's bounds, and they give the sound speeds and the Debye temperature. The hydrostatic bulk modulus is a single crystal's, in the limit of zero pressure. The minimum conductivity is Cahill's estimate of what vibrations alone would carry in the same solid fully disordered, at high temperature, and isn't the crystal's.", "An elastically stable crystal can still have unstable vibrations.", "The remaining notes are on the crystal's structure and ground state.", "The gap in r²SCAN is typically 20 to 30% too narrow, by our tests."], "caution": "Some of these results are doubtful; see the notes after them.", "values": {"bulk_modulus_GPa": 62.6, "shear_modulus_GPa": 20.9, "young_modulus_GPa": 56.3, "poisson_ratio": 0.35, "elastically_stable": true, "elastic_constants_GPa": {"C11": 124, "C12": 32.8, "C13": 60.7, "C22": 76.2, "C23": 39.5, "C33": 144, "C44": 20.5, "C55": 42.8, "C66": 11.9, "C15": -29.2, "C25": -0.8, "C35": -10.6, "C46": -11.7}, "density_g_per_cm3": 4.7, "hydrostatic_bulk_modulus_GPa": 57.5, "bulk_modulus_bounds_GPa": [57.5, 67.8], "shear_modulus_bounds_GPa": [12.6, 29.1], "universal_anisotropy_index": 6.7, "bulk_over_shear_modulus": 3.0, "young_moduli_along_x_y_z_GPa": [79.0, 61.7, 106], "linear_compressibilities_along_x_y_z_per_TPa": [5.44, 9.62, 2.34], "longitudinal_sound_speed_km_per_s": 4.39, "transverse_sound_speed_km_per_s": 2.11, "mean_sound_speed_km_per_s": 2.37, "debye_temperature_K": 281, "minimum_lattice_thermal_conductivity_W_per_m_K": 0.76}, "structure": {"cell": {"a": 5.731, "b": 5.858, "c": 6.951, "beta": 109.32}, "sites": [["Sr", "2e", 0.1838, 0.25, 0.0312], ["Sr", "2e", 0.2893, 0.25, 0.5703], ["Ge", "2e", 0.7483, 0.25, 0.2015], ["O", "2e", 0.5494, 0.25, 0.3467], ["O", "2e", 0.5825, 0.25, 0.938], ["O", "4f", 0.0442, 0.5176, 0.7417]], "relaxed_in": "r²SCAN", "starting_structure": "a calculated one from the Open Quantum Materials Database"}, "ground_state": {"method": "r²SCAN", "program": "dft", "energy_above_hull_meV_per_atom": 71, "magnetic_order": "none"}, "notes_on_the_results": {"notes": ["The crystal is so anisotropic that its polycrystal's shear modulus, and what follows from that, is only a rough guide.", "The remaining notes are on the crystal's structure and ground state.", "The crystal lies 71 meV per atom above another structure of this formula, one from the Materials Project in space group Pna2_1."]}, "run_times": {"this_property": ["r²SCAN relaxation in a fixed cell for the elastic constants, 9 runs (14 atoms, 90 k-points): from 6 s (4 steps) to 17 s (5 steps) on 16 vCPUs, summing to 98 s."]}}